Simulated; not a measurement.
{"formula": "MgRhIr2", "space_group": "Imm2", "property": "Mössbauer parameters", "of": {"nucleus": "193Ir"}, "method": {"name": "r²SCAN", "program": "dft", "known_error": "These runs use's own PAW data, which differ from the ground state's."}, "notes": ["Spin–orbit coupling is left out, which can move the gradients at and beside Ir. In our tests it moved some heavy elements' by next to nothing, and Bi's in Bi₂Se₃ by over half.", "Where the asymmetry is near 1, the signs and Vzz's axis say little."], "values": {"sites": {"Ir": {"isomer_shift_mm_per_s": 0.4, "quadrupole_splitting_mm_per_s": 1.23, "Vzz_1e21_V_per_m2": 7.19, "asymmetry": 0.82, "Vzz_axis": "along b"}}}, "structure": {"cell": {"a": 2.747, "b": 8.792, "c": 4.731}, "sites": [["Mg", "2a", 0, 0, 0], ["Rh", "2b", 0, 0.5, 0.0148], ["Ir", "4d", 0, 0.2453, 0.3312]], "relaxed_in": "r²SCAN", "starting_structure": "a calculated one, made by putting other elements into a structure from the Materials Project or the Crystallography Open Database and relaxing it with the learned potential PET-OMat"}, "ground_state": {"method": "r²SCAN", "program": "dft", "energy_above_hull_meV_per_atom": 0, "magnetic_order": "none"}, "notes_on_the_results": {"notes": ["The parameters are for atoms at rest. Velocities are for the γ ray of 73 keV. The splitting has the sign of eQVzz, for the ground level's tabulated quadrupole moment Q of +751 mb (Stone, IAEA, INDC(NDS)-0833, 2021).", "By Löwdin's projections in the DFT code, Ir's d orbitals hold 8.05 electrons, and dxy + dx²−y² − (dxz + dyz)/2 − dz² is −0.24, with z along the axis of Vzz. These counts move charge from anions to cations, so they compare only between sites with like neighbours, and to about 0.03 electron. A positive imbalance makes Vzz more positive, but uneven p orbitals, which aren't counted, often outweigh it.", "The isomer shift is against Ir metal, from the density at the nucleus by a straight line that is fitted to the measured shifts of 7 sites. So few sites make the known error itself unsure, and five of them are complex ions, which we calculated in salts of our own choice."]}, "run_times": {"this_property": ["r²SCAN single point with electric field gradients (4 atoms, 18,432 k-points): 3.8 min on 4 vCPUs (Intel Xeon).", "r²SCAN single point with electric field gradients on a coarser k-mesh as a check (4 atoms, 7,680 k-points): 58 s on 4 vCPUs (Intel Xeon).", "r²SCAN single point (4 atoms, 3,645 k-points): 41 s on 4 vCPUs (AMD EPYC).", "Together these used 22 vCPU-minutes."]}}